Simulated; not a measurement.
{"formula": "K4HfS4", "space_group": "P-1", "property": "relaxed structure and formation energy", "method": {"name": "r²SCAN+rVV10", "program": "dft"}, "notes": ["A learned potential took the relaxation's first steps, and DFT finished it. No distortion of lower symmetry was looked for, except any that an order of spins or orbitals brings, so the crystal may be unstable against one.", "The values with spin–orbit coupling rest on a further run, with no atom moved. All the others leave it out.", "The hull is built from a list of measured and predicted phases of these elements, in the same method. Most of those were relaxed by a learned potential and then loosely by DFT, which in a few left the potential's cell as it was.", "In our tests the cohesive energies of 22 transition metals missed by 0.4 eV per atom on average, and a compound carries its elements' errors in proportion.", "A label such as K1 counts that element's sites, in the structure's order.", "The formation energy is relative to bcc K, hcp Hf and orthorhombic S₈.", "Our list of phases has no other structure of this formula, so none was compared.", "The gap in r²SCAN+rVV10 is typically 20 to 30% too narrow, by our tests."], "structure": {"cell": {"a": 7.538, "b": 7.901, "c": 10.595, "alpha": 74.2, "beta": 82.62, "gamma": 68.95}, "sites": [["K", "2i", 0.2114, 0.0074, 0.0612], ["K", "2i", 0.2153, 0.7201, 0.443], ["K", "2i", 0.2797, 0.5391, 0.8612], ["K", "2i", 0.2708, 0.0488, 0.652], ["Hf", "2i", 0.2397, 0.3457, 0.2548], ["S", "2i", 0.0453, 0.1531, 0.3196], ["S", "2i", 0.0458, 0.6664, 0.1707], ["S", "2i", 0.4226, 0.3153, 0.4306], ["S", "2i", 0.4715, 0.2209, 0.0987]], "relaxed_in": "r²SCAN+rVV10", "before_relaxation": {"source": "a guess, made by putting other elements into another crystal's structure, and relaxing or resizing it with learned potentials", "space_group": "P-1", "cell": {"a": 7.603, "b": 7.92, "c": 10.641, "alpha": 74.25, "beta": 82.68, "gamma": 69.12}, "sites": [["K", "2i", 0.213, 0.0085, 0.0615], ["K", "2i", 0.2161, 0.7178, 0.4445], ["K", "2i", 0.2701, 0.5443, 0.8674], ["K", "2i", 0.2705, 0.0492, 0.6515], ["Hf", "2i", 0.2432, 0.3436, 0.2547], ["S", "2i", 0.0482, 0.1527, 0.3195], ["S", "2i", 0.0503, 0.6623, 0.1683], ["S", "2i", 0.4246, 0.315, 0.4299], ["S", "2i", 0.472, 0.2194, 0.0985]]}}, "values": {"formation_energy_eV_per_atom": -1.613, "energy_above_hull_meV_per_atom": 0, "cohesive_energy_eV_per_atom": 4.13, "band_gap_eV": 3.5, "gap_is_direct": false, "least_direct_gap_eV": 3.55, "density_g_per_cm3": 2.72, "volume_Å3_per_atom": 31.46, "magnetic_order": "none", "formation_energy_with_spin_orbit_eV_per_atom": -1.612, "band_gap_with_spin_orbit_eV": 3.5, "least_direct_gap_with_spin_orbit_eV": 3.55, "dimensions_of_bonding": 3, "is_polar": false, "nearest_neighbours_Å": {"Hf–S": 2.37, "K–S": 3.05}, "neighbours": {"K1 and K2": "5 S at 3.05 to 3.48 Å", "K3": "6 S at 3.10 to 3.75 Å", "K4": "6 S (5 at 3.10 to 3.40 and 1 at 3.86 Å) and 1 K at 3.59 Å", "Hf": "4 S at 2.37 to 2.41 Å [HfS₄ tetrahedron, angles 104 to 113°]", "S1": "1 Hf at 2.39 Å and 6 K (5 at 3.14 to 3.25 and 1 at 3.86 Å)", "S2": "1 Hf at 2.41 Å and 6 K at 3.24 to 3.73 Å", "S3": "1 Hf at 2.37 Å and 5 K (4 at 3.05 to 3.23 and 1 at 3.75 Å)", "S4": "1 Hf at 2.38 Å and 5 K at 3.06 to 3.25 Å"}, "shortest_distances_of_other_pairs_Å": {"K–Hf": 3.86}, "lowest_mixture_of_other_formulas": [{"formula": "K2HfS3", "space_group": "P6_3/mcm", "share_of_atoms": 0.667, "formation_energy_eV_per_atom": -1.735, "structure_is_by_analogy": true}, {"formula": "K2S", "space_group": "Fm-3m", "share_of_atoms": 0.333, "formation_energy_eV_per_atom": -1.27, "structure_is_from": "the Materials Project"}], "energy_above_that_mixture_meV_per_atom": -33}, "notes_on_the_results": {"notes": ["The relaxed crystal is itself among the listed phases, one built by analogy with a form of K₄HfO₄.", "No moments survive from a start with parallel spins.", "The band gap is indirect, from a point near k = (−0.44, 0.14, 0.24) to Γ. The least direct gap lies at Γ. Here k is in the reciprocal axes of the conventional cell."], "on_the_method": {"known_error": "On compounds with a large volume per atom in our tests, it missed measured formation enthalpies by 0.06 eV per atom and volumes by 1.7% on average. Its competing phases and elements may have used any of our builds. Put on one zero, their energies agreed within 0.13 meV per atom in nine of ten, but about one magnetic run in fifty ended in another state."}}, "run_times": {"relaxation_and_ground_state": ["The learned potential PET-MAD, first guess at the structure, which DFT may not use (18 atoms): 10 s on 4 vCPUs (AMD EPYC).", "r²SCAN+rVV10 single point, 2 runs (18 atoms): 18 s (18 k-points, spin-polarised) and 22 s (75 k-points) on 16 vCPUs (Intel Xeon).", "r²SCAN+rVV10 single point (18 atoms, 12 k-points): 21 s on 4 vCPUs (Intel Xeon).", "r²SCAN+rVV10 relaxation (18 atoms, 18 k-points, 4 steps): 17 s on 16 vCPUs (Intel Xeon).", "r²SCAN+rVV10 single point with band energies, 3 runs (18 atoms, 18 k-points): from 9 s (bands at 15 k-points) to 31 s (bands at 107 k-points) on 16 vCPUs, summing to 62 s.", "r²SCAN+rVV10+SOC single point with band energies (18 atoms, 12 k-points, bands at 13 k-points): 17 s on 16 vCPUs (AMD EPYC).", "Together these used 38 vCPU-minutes."]}}